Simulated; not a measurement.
{"film": "CoSi2", "face": "CoSi₂(111)", "precursor": "Co(Me-amd)2", "co_reactants": ["SiH2I2"], "abbreviations": {"HMe-amd": "N,N'-dimethylacetamidine, C4H10N2", "Me-amd": "N,N'-dimethylacetamidinate, C4H9N2"}, "about": "A calculated cycle of thermal atomic layer deposition (ALD), in growth on one face of the film itself, so it says nothing of nucleation on another material. Its values are calculated, and use a measurement only where they say so. The precursor and the process may never have been tried, and volatility wasn't calculated. * marks an adsorbed species, (g) a gas and (s) a solid. Formulas show which atoms are joined, and no multiple bonds.", "caveat": "In rev-vdW-DF2's tests of this slab with Cl, CO and an adatom, a finer k-mesh than the energies' moved an energy of adsorption by up to 0.02 eV (1.6%), a wider cell (where the site was the same) by 0.01 eV (1.2%), and more held layers by 0.09 eV (7.5%), where the percentages are of those energies' mean size.", "series": ["Thermal ALD on CoSi₂(111) with SiH2I2, in which the metal's precursor changes", "Thermal ALD on CoSi₂(111) from Co(Me-amd)2, in which the co-reactant changes", "Thermal ALD from Co(Me-amd)2 and SiH2I2, in which the film or its face changes"], "conditions": "Co(Me-amd)2 at 10 Pa for 2 s, then SiH2I2 at 100 Pa for 10 s, each followed by 5 s in vacuum.", "method": {"slab": "The slab was cut from the crystal at rev-vdW-DF2's lattice (a = 5.349 Å), and is 10.7 Å thick, with its lowest 50% of atoms held and Si outermost. In rev-vdW-DF2 it had the lowest surface energy of 18 endings of 9 low-index faces that aren't polar, each in its smallest cell, at chemical potentials midway between those of the film's equilibria with its two neighbouring solids.", "dft": "Plane-wave PAW DFT in our DFT code. Each adsorbed fragment and each step was calculated alone on a slab about 11 to 14 Å wide. Learned potentials proposed poses and paths, and rev-vdW-DF2 gave the structures and the adsorbates' harmonic vibrations. r²SCAN+rVV10, optB88-vdW and RPBE are single points on those. optB88-vdW is close kin to rev-vdW-DF2, so their agreement shows little. RPBE has no dispersion, and can leave a molecule unbound on those structures, which acts as a false barrier to its landing, so its kinetics means little for bulky precursors.", "network": "The steps were listed by rule: the loss of each ligand, the scissions of small fragments, chosen transfers of H and of ligands, and the ways to volatile products. A step outside that list may be faster. A metal complex or silane that any of our cycles doses is taken only in the pose in which it lands, even where a step makes it on the face. Some have a form that is lower by 0.2 to about 2 eV, so such a step can be far too slow. A larger ligand breaks down only by the one or two routes that a rough search with the learned potential PET-MAD found easiest, and takes H in one order. That choice matters: for one Ru precursor, adding other cycles' carbon fragments cut the growth 7 to 600 times, and the precursor's own deposition thousands of times.", "rates": "Harmonic transition-state theory, on the adsorbates' own modes less a saddle's lowest, with those under 50 cm⁻¹ raised to that, and ideal gases with their full entropy. There's no tunnelling, and equivalent paths count once. Diffusion and a molecule's landing in its adsorbed state are assumed to have no barrier. An atom joins or leaves a solid, with no barrier, as a bare adatom. On a flat face a lone one usually lies well above the solid, so the last ligand may leave more easily at a real step or island. A metal atom can also do so with one of the face's O, as at a kink, and in a further run with one halogen. Either can give etching, which may or may not be real. Where DFT's layers of a compound film's own elements, or of Al or Zn, gather into islands, atoms also pass straight between those and the solids, which can speed etching as well as growth, though a step's values are a lone adatom's. Other atoms first have to leave theirs.", "simulation": "Our own mean-field rate equations, with 15 sites a nm² and nothing fitted to measurements, ran from the clean face for up to 100 cycles. Residues can go on building up for thousands, so even a growth that isn't marked as still changing may later fall, or stop. By-products never return, one with a metal, Si or B but no C or H leaves no faster than its vapour pressure in that functional allows (where it isn't also a reactant, and the calculated solids and 100 Pa of O2 can make it up; RPBE's is often many powers of ten above the others', and can give false etching), and the face keeps its structure. In a cycle, residues stay on top and block the face, and a solid that their chemical potentials favour is only noted. The precursor was also run by itself, on the steps that all its cycles on this face share, and once more with its metal's carbides, nitrides, oxides and phosphides free to grow and one atomic layer of the film within reach. Any carbon of its own can also become graphite, with no barrier, in a third such run, and in no other. In those three its own O, and its N except on a nitride, are crowded as its other fragments are. No other solid has a surface of its own, so the model can miss the growth of an oxide that ends a real window. The cycles ended sooner only where they repeated exactly, or were very slow to integrate. Any others are marked as still changing if their deposit varied by over 5% plus 0.005 atoms a nm² in the last 30, unless they swing. A swing's mean can depend on the time steps. The metal and each calculated compound of the film's two elements can grow, with no barrier to nucleation or to mixing, though a bare metal atom reaches a compound only through its pure solid, and one atomic layer of the earlier film can react in each cycle, or in the whole of a reactant's run by itself. Many windows rest on that depth. Si or B that nothing takes up stays adsorbed, so its dose limits itself by assumption. Bare foreign adatoms that are under 1e-20 a site name no solid, unless the face also holds islands of them, or bare carbon chains.", "crowding": "A fragment's binding weakens as in DFT's layers of it, or of one with the same two or more atoms other than H, and steeply beyond the densest, which a small cell can make too sharp for a large ligand. Any other, and NH3, is raised by the layer's spreading pressure times its van der Waals footprint, and if it's volatile by at most its binding. Any attraction in DFT's layers is left out, unless single atoms gather into islands. A gas with a calculated vapour pressure counts as volatile above 1e-4 Pa, a sharp switch that can itself start or stop the growth. Only this cycle's own layers lend their curves, so another cycle on this face may crowd the same fragment differently. A molecule that may lie on top of the layer takes almost no room, so one that evaporates slowly can pile up past a layer. A metal complex's saddle is raised as its reactants are, and any other by the mean of its two sides. There are no hydrogen bonds between unlike species, so NH3 and H2O are hindered too much. In 5678 of our rev-vdW-DF2 calculations of a fragment or a saddle in a layer of another, made after this rule was chosen, the mean rise was 0.52 eV, and 0.80 eV by this rule, whose mean error was 0.50 eV (77% of the rises' mean size). 40% of those layers were of O, CO, Cl or F, and 75% on pure metals. A full layer can jam, since a step's products need their whole size in it, which can give a false lack of growth. Growth can be very sensitive to those sizes: making one residue 7% smaller cut one cycle's a hundredfold, and giving fragments that differ only in H their own sizes, in place of one, moved some onsets by over 200 K, in several functionals alike. The model also assumes that H crowds only H, that bare metal atoms crowd only each other, that a co-reactant's own O, N, halogen, Si, B, Al or Zn species crowd only each other (but for O beside a halide or oxide precursor), and that all the rest crowd each other. In DFT's layers those groups do crowd each other. The assumption stands in for a real layer's defects and for reactions on top of it, so the groups' amounts can add up to more than a real face holds. One further run has a single group. Where a layer was calculated in two cells, and its lone fragment binds more strongly in the wider one than in the narrower, that gain counts as part of the crowding here, also for the fragments that take its curve, and so isn't in the printed steps."}, "checks_against_measurements": ["This model missed our pass mark against published processes (70% of each outcome right, and temperatures within 50 K, better than guessing their median and 75% in order). So did an earlier version, whose cases guided its changes. It ran at its own doses, on flat faces, and is fitted to no case, but wasn't built blind to any. Growth counted, self-limited or not, at any temperature that the paper tried, unless one foreign solid stayed favoured. The figures are rev-vdW-DF2's. Its new cases are too few for a pass. Of 6 processes that grew the metal, it grew it in 3, but all of those are just old cases with one more dose. In 6 that grew an oxide or a nitride, it grew no metal, but nothing else either. For 7 precursors, its temperatures of decomposition were a mean 219 K from the published ones (42% of the absolute temperature; +162 K with its sign), or 120 K (23%; +40 K) if their carbon can become graphite, against 85 K for guessing their median. Many of the published ones are only upper bounds, and one is disputed. On the old cases, which are no test of the changes, it grew the metal in 19 of the 24 that did (RPBE in 4, and rev-vdW-DF2 in 2 if every adsorbate crowds every other), and wrongly in 3 of the 11 that didn't. It was off by 78 K (16%; +58 K) in 18 lowest reported temperatures of growth, against 47 K for guessing, and by 267 K (50%; +255 K) in 8 of decomposition, or 126 K (24%; +37 K) with graphite, against 86 K. Temperatures outside 50 to 650 °C count as those ends, and without graphite 9 of the 15 precursors didn't decompose below 650 °C. Most of the processes that grew the metal burn the ligands of Ru, Rh or Ir, and none confirms the model's growth from a chloride, or of a silicide or an aluminide.", "Against the tabulated enthalpies of 26 whole reactions of 12 precursors (halides, carbonyls and RuO₄), for each molecule of precursor, the mean absolute error was 1.57 eV (47% of the mean size) in rev-vdW-DF2, 1.59 (47%) in r²SCAN+rVV10, 1.94 (57%) in optB88-vdW and 1.76 (52%) in RPBE. Every one was too far uphill in every method, so the methods' spread doesn't show this error. VASP repeated three of them in all but RPBE, and was a further 0.05 to 0.36 eV uphill (2% to 13% of the error). In rev-vdW-DF2, 93 differences between them of over 0.3 eV (5.1 on average) were 15% off, and 95% had the right sign. So rev-vdW-DF2 missed our pass mark (0.5 eV and 15%). For 3 that burn two precursors' ligands, the mean absolute error was 5.53 eV (8.9% of the mean size) in rev-vdW-DF2, 4.46 (7.1%) in r²SCAN+rVV10, 5.67 (9.1%) in optB88-vdW and 4.88 (7.8%) in RPBE. So rev-vdW-DF2 missed our pass mark (the same).", "Against 15 barriers of small molecules on Ru, Rh, Ir and NiAl, derived from measurements (three are those of functionals that match molecular beams, one of them RPBE), the mean absolute error was 0.41 eV (46% of the mean size) in rev-vdW-DF2, 0.50 (55%) in r²SCAN+rVV10, 0.35 (39%) in optB88-vdW and 0.16 (18%) in RPBE. On average rev-vdW-DF2 put the 7 from the gas 0.56 eV (77%) too low, the 5 splittings on the surface 0.29 eV (31%) too low and the 3 recombinations 0.28 eV (22%) too high. In rev-vdW-DF2, 29 differences between them of over 0.2 eV (0.87 on average) were 58% off, and 86% had the right sign. So rev-vdW-DF2 missed our pass mark (0.2 eV and 25%, with differences under 50% off and 85% right in sign). RPBE met it. Trends between faces are barely tested. No measured case had a halogen, a precursor or a large ligand, or was on Mo or a silicide.", "Against 9 binding energies of H, O and small molecules on Ru, Rh and Ir, derived from measurements, the mean absolute error was 0.33 eV (29% of the mean size) in rev-vdW-DF2, 0.49 (43%) in r²SCAN+rVV10, 0.33 (29%) in optB88-vdW and 0.29 (25%) in RPBE. In rev-vdW-DF2, all of them were too strong. RPBE's error is mostly that of NH₃ and two alkanes, which it binds too weakly or not at all. In rev-vdW-DF2, 7 differences between them of over 0.2 eV (0.61 on average) were 25% off, and 100% had the right sign. So rev-vdW-DF2 missed our pass mark (0.2 eV and 25%, with differences under 50% off and 85% right in sign). Trends between faces are barely tested. No measured case had a halogen, a precursor or a large ligand, or was on Mo or a compound."], "this_network": {"fragments": 74, "steps": {"with a saddle": 105, "with no saddle on their lowest proposed path": 5, "with an estimated top": 4, "left out for want of a value": 1}, "layers": 17, "left_out": ["SiI* + H* → HI* + Si*"]}, "how_steps_are_given": "Each functional's list is the reaction energy and the barrier (electronic, in eV), and log10 of the rate constant per second at 200, 300 and 400 °C. All are for the bare face, and count from reactants that lie apart, so crowding changes them. A rate is the constant times each reactant's coverage, and a landing's is for one site at its dose's pressure. The bonds and the prefactor are rev-vdW-DF2's, and the prefactor goes with the electronic barrier at 300 °C. The lists of fastest steps rank only scissions, chosen transfers and desorption, and not additions or most other reverse steps, which may be faster.", "cycle": {"simulation": "rev-vdW-DF2's at 250 °C", "outcome": "unlimited growth, off the film's composition, with solid C favoured", "its last cycle's balance for each Co atom, to two figures, without traces but with side reactions, which an endless supply of gas can make huge": "Co(Me-amd)2(g) + 0.089 SiH2I2(g) → 0.089 Co2Si(s) + 0.82 Co(s) + 0.2 HMe-amd(g) + 0.84 CH3NCNCH3(g) + 1.4 C2H4(g) + 1.9 HCN(g) + 1.8 H2(g) + 0.18 HI(g)", "route": "One closed route along that cycle's net flows, for one unit of Co. Others run beside it, so its net reaction needn't be the balance. On balance this route takes up no SiH2I2.", "net": {"reaction": "Co(Me-amd)2(g) → Co(s) + 2 CH3NCNCH3(g) + C2H4(g) + H2(g)", "electronic energy, and free energy at 200, 300 and 400 °C with each gas at 1 bar, in eV": {"rev-vdW-DF2": [2.35, -0.13, -0.57, -1.02], "r²SCAN+rVV10": [2.77, 0.29, -0.16, -0.6], "optB88-vdW": [2.37, -0.11, -0.55, -1.0], "RPBE": [1.6, -0.88, -1.33, -1.77]}, "agreement": "The functionals agree on the sign at 300 °C, where they differ by up to 1.17 eV, or 179% of its mean size.", "by_other_methods": {"about": "Enthalpy at 298 K, partly from measurement. The gases and the solid's free atoms are in each method, in Gaussians, with rev-vdW-DF2's vibrations. The atoms condense by their elements' measured enthalpies of sublimation (CRC Handbook, 2000), and a compound forms from its elements in rev-vdW-DF2. It has no spin–orbit coupling, whose lowering of a heavy atom would put deposition further downhill. No rate or simulation uses it. Against the tabulated enthalpies of 12 reductions of gaseous halides and oxides by H₂, the mean absolute error was 0.46 eV (20% of the mean size) in ωB97M-V, 0.55 (23%) in ωB97M(2) and 0.35 (15%) in CCSD(T). So ωB97M-V missed our pass mark (0.5 eV and 15%). On the 26 reactions by which the slabs' methods were checked, the mean absolute error was 0.72 eV (21% of the mean size) in ωB97M-V, 0.85 (25%) in ωB97M(2) and 0.32 (9.4%) in CCSD(T). On the 3 that burn ligands, the mean absolute error was 1.68 eV (2.7% of the mean size) in ωB97M-V, 1.68 (2.7%) in ωB97M(2) and 0.32 (2.1%) in CCSD(T) (on the 1 that gave a value). No scored case had Rh or Ir. The double hybrid ωB97M(2) can break down on Ni and Co complexes: it gives 4.0 eV for Ni(CO)4 → Ni + 4 CO, over twice CCSD(T)'s 1.9. No scored case had Co.", "enthalpy_at_25_°C_eV": {"ωB97M-V": 2.41, "ωB97M(2)": 2.64}}}, "doses": [{"dose": "Co(Me-amd)2", "sum": "Co(s) + Co(Me-amd)2(g) + 2 CH3NCNCH3* → 2 Co(Me-amd)* + 2 CH3NCNCH3(g)", "steps": [{"step": "Co(Me-amd)2(g) → Co(Me-amd)2*", "rev-vdW-DF2": [-4.1, 0.0, 3.7, 3.7, 3.7], "r²SCAN+rVV10": [-4.21, 0.0, 3.7, 3.7, 3.7], "optB88-vdW": [-4.09, 0.0, 3.7, 3.7, 3.7], "RPBE": [-1.79, 0.0, 3.7, 3.7, 3.7]}, {"step": "Co(Me-amd)2* → Co(Me-amd)* + Me-amd*", "note": "Its lowest proposed path had no saddle. Any further barrier is the height of a pose on that path over the lowest one.", "rev-vdW-DF2": [-1.07, 0.06, 11.2, 11.4, 11.4], "r²SCAN+rVV10": [-1.19, 0.0, 12.0, 11.9, 11.9], "optB88-vdW": [-1.01, 0.1, 10.8, 11.0, 11.1], "RPBE": [-1.37, 0.08, 11.0, 11.2, 11.3], "log10_prefactor": 11.9}, {"step": "CH3NCNCH3* → CH3NCNCH3(g)", "times": "2", "rev-vdW-DF2": [2.44, 2.44, -6.4, -2.0, 1.0], "r²SCAN+rVV10": [2.82, 2.82, -10.4, -5.4, -1.8], "optB88-vdW": [2.39, 2.39, -5.9, -1.6, 1.4], "RPBE": [1.29, 1.29, 5.8, 8.1, 9.6], "log10_prefactor": 19.4}, {"step": "Co(s) → Co*", "reaction_energy_eV": {"rev-vdW-DF2": -0.24, "r²SCAN+rVV10": -0.29, "optB88-vdW": -0.21, "RPBE": -0.38}}, {"step": "Co* + Me-amd* → Co(Me-amd)*", "note": "Its lowest proposed path had no saddle. Any further barrier is the height of a pose on that path over the lowest one.", "rev-vdW-DF2": [-0.31, 0.67, 6.0, 7.3, 8.2], "r²SCAN+rVV10": [0.07, 0.89, 3.7, 5.4, 6.6], "optB88-vdW": [-0.38, 0.62, 6.5, 7.7, 8.6], "RPBE": [-0.54, 0.66, 6.1, 7.4, 8.3], "log10_prefactor": 13.2}]}, {"dose": "SiH2I2", "sum": "2 Co(Me-amd)* → 2 Co(s) + 2 CH3NCNCH3* + C2H4(g) + H2(g)", "steps": [{"step": "Co(Me-amd)* → Co* + Me-amd*", "times": "2", "note": "Its lowest proposed path had no saddle. Any further barrier is the height of a pose on that path over the lowest one.", "rev-vdW-DF2": [0.31, 0.98, 2.3, 4.2, 5.5], "r²SCAN+rVV10": [-0.07, 0.82, 4.0, 5.5, 6.7], "optB88-vdW": [0.38, 1.0, 2.1, 4.0, 5.4], "RPBE": [0.54, -0.1, 2.2, 3.8], "log10_prefactor": 12.8}, {"step": "Me-amd* → CH3NC(CH2)NCH3* + H*", "times": "2", "rev-vdW-DF2": [0.24, 0.87, 4.7, 6.0, 6.9], "r²SCAN+rVV10": [0.18, 0.85, 4.9, 6.2, 7.1], "optB88-vdW": [0.26, 0.95, 3.8, 5.3, 6.3], "RPBE": [0.51, 1.18, 1.4, 3.2, 4.6], "bonds_at_the_saddle": "C–H 1.53 Å", "log10_prefactor": 13.6}, {"step": "CH3NC(CH2)NCH3* → CH3NCNCH3* + CH2*", "times": "2", "note": "Its lowest proposed path had no saddle. Any further barrier is the height of a pose on that path over the lowest one.", "rev-vdW-DF2": [0.06, 2.3, 4.5, 6.0], "r²SCAN+rVV10": [-0.07, 1.15, 2.9, 5.0, 6.4], "optB88-vdW": [0.13, 1.22, 2.2, 4.4, 5.9], "RPBE": [-0.19, 0.99, 4.6, 6.3, 7.6], "log10_prefactor": 15.1}, {"step": "2 CH2* → C2H4*", "rev-vdW-DF2": [0.01, 0.72, 4.9, 6.3, 7.2], "r²SCAN+rVV10": [0.01, 0.73, 4.8, 6.1, 7.1], "optB88-vdW": [0.08, 0.73, 4.7, 6.1, 7.1], "RPBE": [-0.03, 0.72, 4.8, 6.2, 7.2], "bonds_at_the_saddle": "C–C 2.18 Å", "log10_prefactor": 12.5}, {"step": "C2H4* → C2H4(g)", "rev-vdW-DF2": [0.76, 0.76, 9.4, 10.7, 11.6], "r²SCAN+rVV10": [1.09, 1.09, 5.9, 7.8, 9.1], "optB88-vdW": [0.63, 0.63, 10.8, 11.9, 12.6], "RPBE": [0.1, 0.1, 13.0, 13.1, 13.1], "log10_prefactor": 17.4}, {"step": "2 H* → H2*", "rev-vdW-DF2": [0.66, 1.22, 1.5, 3.9, 5.5], "r²SCAN+rVV10": [0.96, 1.37, -0.1, 2.6, 4.4], "optB88-vdW": [0.55, 1.17, 2.0, 4.3, 5.9], "RPBE": [0.55, 1.6, 3.9, 5.6], "bonds_at_the_saddle": "H–H 0.77 Å", "log10_prefactor": 14.6}, {"step": "H2* → H2(g)", "rev-vdW-DF2": [0.05, 0.05, 11.2, 11.2, 11.1], "r²SCAN+rVV10": [0.04, 0.04, 11.3, 11.3, 11.2], "optB88-vdW": [0.06, 0.06, 11.1, 11.1, 11.0], "RPBE": [-0.01, 0.0, 11.9, 11.7, 11.6], "log10_prefactor": 11.6}, {"step": "Co* → Co(s)", "times": "2", "reaction_energy_eV": {"rev-vdW-DF2": 0.24, "r²SCAN+rVV10": 0.29, "optB88-vdW": 0.21, "RPBE": 0.38}}]}]}, "competing_reactions": {"fastest_steps_of_each_reactant_and_ligand": {"Co(Me-amd)2*": [{"step": "Co(Me-amd)2* → Co(Me-amd)* + Me-amd*", "values": "as above"}, {"step": "Co(Me-amd)2* → Co(CH3NC(CH2)NCH3)(Me-amd)* + H*", "rev-vdW-DF2": [-0.29, 0.68, 6.9, 7.9, 8.5], "r²SCAN+rVV10": [-0.48, 0.56, 8.1, 8.9, 9.4], "optB88-vdW": [-0.22, 0.81, 5.5, 6.7, 7.5], "RPBE": [0.05, 1.05, 2.9, 4.6, 5.7], "bonds_at_the_saddle": "C–H 1.46 Å", "log10_prefactor": 13.8}, {"step": "Co(Me-amd)2* + H* → Co(Me-amd)* + HMe-amd*", "rev-vdW-DF2": [-0.71, 0.78, 5.5, 6.8, 7.8], "r²SCAN+rVV10": [-0.61, 0.87, 4.5, 6.1, 7.1], "optB88-vdW": [-0.7, 0.83, 5.0, 6.4, 7.5], "RPBE": [-1.32, 0.77, 5.6, 6.9, 7.9], "bonds_at_the_saddle": "Co–N 2.16 Å, N–H 1.38 Å", "log10_prefactor": 13.7}, {"step": "Co(Me-amd)2* → Co(Me-amd)2(g)", "rev-vdW-DF2": [4.1, 4.1, -19.4, -12.0, -6.9], "r²SCAN+rVV10": [4.21, 4.21, -20.6, -13.0, -7.7], "optB88-vdW": [4.09, 4.09, -19.3, -11.9, -6.8], "RPBE": [1.79, 1.79, 5.2, 8.3, 10.4], "log10_prefactor": 24.0}], "SiH2I2*": [{"step": "SiH2I2* → SiH2I2(g)", "rev-vdW-DF2": [0.53, 0.53, 11.8, 12.5, 13.1], "r²SCAN+rVV10": [0.53, 0.53, 11.7, 12.5, 13.1], "optB88-vdW": [0.63, 0.63, 10.7, 11.7, 12.3], "RPBE": [-0.24, 0.0, 13.0, 13.1, 13.1], "log10_prefactor": 17.2}, {"step": "SiH2I2* → SiH2I* + I*", "rev-vdW-DF2": [-1.33, 0.34, 9.0, 9.6, 10.1], "r²SCAN+rVV10": [-1.57, 0.24, 10.1, 10.5, 10.8], "optB88-vdW": [-1.15, 0.46, 7.8, 8.6, 9.2], "RPBE": [-1.03, 0.57, 6.6, 7.7, 8.4], "bonds_at_the_saddle": "Si–I 2.67 Å", "log10_prefactor": 12.7}, {"step": "SiH2I2* → SiHI2* + H*", "rev-vdW-DF2": [-1.18, 0.33, 9.1, 9.6, 10.0], "r²SCAN+rVV10": [-1.42, 0.27, 9.7, 10.2, 10.5], "optB88-vdW": [-1.0, 0.37, 8.6, 9.3, 9.7], "RPBE": [-0.93, 0.25, 9.9, 10.3, 10.6], "bonds_at_the_saddle": "Si–H 1.52 Å", "log10_prefactor": 12.5}], "Me-amd*": [{"step": "Me-amd* → CH3NC(CH2)NCH3* + H*", "values": "as above"}]}, "the_precursor_alone": {"about": "One dose and purge of the precursor on the clean face at 400 °C, in rev-vdW-DF2's simulation.", "gases_given_off_less_taken_up_per_nm2": {"CH3NCNCH3(g)": 110, "Co(Me-amd)2(g)": -100, "HMe-amd(g)": 90, "C2H4(g)": 56, "H2(g)": 14, "HCN(g)": 6.9, "CH3(g)": 0.45}, "left_on_each_nm2": {"Co*": 3.6}, "one_of_its_routes": "Co(Me-amd)2(g) → Co(s) + HMe-amd(g) + CH3NCNCH3(g) + 1/2 C2H4(g)", "steps": [{"step": "Co(Me-amd)2(g) → Co(Me-amd)2*", "values": "as above"}, {"step": "Co(Me-amd)2* → Co(Me-amd)* + Me-amd*", "values": "as above"}, {"step": "Me-amd* → CH3NC(CH2)NCH3* + H*", "values": "as above"}, {"step": "Co(Me-amd)* + H* → Co* + HMe-amd*", "note": "Its top isn't a converged saddle, but is held where a learned potential's was.", "rev-vdW-DF2": [0.67, 1.03, 0.8, 2.9, 4.4], "r²SCAN+rVV10": [0.51, 0.99, 1.2, 3.2, 4.7], "optB88-vdW": [0.69, 1.04, 0.6, 2.8, 4.3], "RPBE": [0.59, 0.97, 1.4, 3.4, 4.8], "log10_prefactor": 12.0}, {"step": "HMe-amd* → HMe-amd(g)", "rev-vdW-DF2": [1.53, 1.53, 2.5, 5.2, 7.0], "r²SCAN+rVV10": [1.74, 1.74, 0.3, 3.4, 5.5], "optB88-vdW": [1.56, 1.56, 2.2, 4.9, 6.8], "RPBE": [0.54, 0.54, 13.0, 13.1, 13.1], "log10_prefactor": 18.7}, {"step": "CH3NC(CH2)NCH3* → CH3NCNCH3* + CH2*", "values": "as above"}, {"step": "CH3NCNCH3* → CH3NCNCH3(g)", "values": "as above"}, {"step": "2 CH2* → C2H4*", "times": "1/2", "values": "as above"}, {"step": "C2H4* → C2H4(g)", "times": "1/2", "values": "as above"}, {"step": "Co* → Co(s)", "values": "as above"}]}, "by_thermodynamics": {"about": "Each reactant's most favourable overall reaction by itself or with the film, whatever its rate, among the calculated solids and this network's gases, by rev-vdW-DF2's free energy at 300 °C.", "Co(Me-amd)2": {"reaction": "12 CoSi2(s) + Co(Me-amd)2(g) → Si3N4(s) + 13 CoSi(s) + 8 SiC(s) + 9 H2(g)", "electronic energy, and free energy at 200, 300 and 400 °C with each gas at 1 bar, in eV": {"rev-vdW-DF2": [-10.96, -15.92, -16.57, -17.21], "r²SCAN+rVV10": [-11.09, -16.06, -16.7, -17.34], "optB88-vdW": [-11.5, -16.46, -17.11, -17.75], "RPBE": [-7.06, -12.03, -12.67, -13.31]}, "agreement": "The functionals agree on the sign at 300 °C, where they differ by up to 4.44 eV, or 28% of its mean size."}, "SiH2I2": {"reaction": "SiH2I2(g) → 1/2 Si(s) + 1/2 SiI4(g) + H2(g)", "electronic energy, and free energy at 200, 300 and 400 °C with each gas at 1 bar, in eV": {"rev-vdW-DF2": [-0.11, -0.29, -0.32, -0.35], "r²SCAN+rVV10": [-0.06, -0.24, -0.27, -0.3], "optB88-vdW": [-0.1, -0.27, -0.3, -0.34], "RPBE": [0.06, -0.11, -0.14, -0.17]}, "agreement": "The functionals agree on the sign at 300 °C, where they differ by up to 0.18 eV, or 70% of its mean size."}}, "decomposition_in_the_gas": {"method": "Single points in Gaussian bases in our DFT code, on PBE0-D3(BJ) structures, for the single steps that a search with the learned potential OrbMol-v2 found likeliest. Saddles have transition-state theory's rates, and bonds that break without one a ceiling, from rejoining at every collision. The rates are for 10 Pa of the vapour in 100 Pa of N2, and are forward ones alone, so less is lost where the products rejoin. Surfaces, chains and routes of several steps aren't counted, and can be far faster. Against 5 measured rates of silanes' and aluminium alkyls' eliminations at high pressure, the rates were off by a mean factor of 18.1 in ωB97M-V, 19.8 in PBE0-D3(BJ) and 86.0 in r²SCAN-D4. As free-energy barriers, in ωB97M-V, 8 differences between them of over 0.2 eV (0.68 on average) were 29% off, and 100% had the right sign. So ωB97M-V missed our pass mark (tenfold, with differences under 50% off and 85% right in sign). No transition metal's rate was checked, nor the slowing at low pressure. These rates aren't in the simulation.", "Co(Me-amd)2": {"fastest_at_400_°C": "Co(Me-amd)2 → CoH(Me-amd) + CH3NC(CH3)NCH2", "log10 of a ceiling on the calculated channels' forward rate per second at 200, 300 and 400 °C": {"ωB97M-V": [-8.4, -3.3, 0.2], "PBE0-D3(BJ)": [-9.8, -4.4, -0.7], "r²SCAN-D4": [-8.3, -3.6, -0.1], "ωB97M(2)": [-9.2, -4.0, -0.3]}}, "SiH2I2": {"fastest_at_400_°C": "SiH2I2 → SiHI + HI", "log10 of the calculated channels' forward rate per second at 200, 300 and 400 °C": {"ωB97M-V": [-13.2, -8.7, -5.7], "PBE0-D3(BJ)": [-14.2, -9.5, -6.2], "r²SCAN-D4": [-14.1, -9.3, -6.1], "ωB97M(2)": [-13.8, -9.3, -6.1], "CCSD(T)": [-13.5, -9.0, -5.8]}}}}, "simulated_growth": {"about": "Simulated every 25 °C. Growth is the metal's atoms a nm² in the last cycle, and counts from 0.15. It's unlimited, as in chemical vapour deposition, if it's over 30 or if a dose of the precursor by itself still deposits over a quarter as much after 200 to 1,900 s of it, on the shared steps, which lack any traps or routes that this cycle's add. That deposit may then still be changing, by tenfold or more. What one reactant deposits otherwise is named at about that share, and etching is a net loss of the metal. Such rates assume an endless supply of gas. Self-limited growth needn't be saturated, since the cycle may clear the residues that stop a reactant by itself. A window is where growth is self-limited, the metal's share of the deposit is within 9 at.% of the film's, the precursor doesn't go on depositing with its residues, and no foreign solid is named. One is named only if it's favoured at the end of every dose (in unlimited growth, of the precursor's), among the elements and the incomplete set of compounds, nearly all binary, that were calculated. The face also has to hold over one atom a nm² of each of its foreign elements, even if only in whole ligands, so a solid may be favoured within a window too. Of several, the one that gains most for each of its atoms is named, though another may be more stable. Wherever growth passed those tests as self-limited, up to five cycles were also run with the precursor's dose 100 times as long, and likewise with that of any co-reactant with Al or Zn. The precursor's part of a deposit is its metal, and that co-reactant's is all the rest. Unless that part was then under 4.5 atoms a nm², or under 7.5 times the usual growth, whole runs followed with the dose 10 and 100 times as long, and one that swings gives its mean. A rise from one length to the next is steep if each usual dose's length adds over 0.15 atoms a nm², and over a quarter of the usual growth. Growth doesn't count as self-limited where that part passes 45 atoms a nm² (80 for the precursor on a metal, with a co-reactant of Si or B, or with one of Al or Zn where the precursor alone deposits under 0.15) with or after a steep rise, even if it then levels off. Where the hundredfold dose gave under 45, but over 13.5 and over 22.5 times the usual growth, a dose 1,000 times as long was run too, which counts only if its own rise is steep. All those runs start from the clean face, which a longer dose can poison sooner, so a rise can be missed. The amounts are given up to 400 °C, and not for the further runs. All four functionals put every checked deposition from a halide, a carbonyl or RuO4 too far uphill, by about half of its enthalpy's mean size, so a lack of growth, or etching, may be false even where they agree.", "doubt": "Any metal from the precursor by itself grows at this compound face's rates, though it would soon cover the face, so such growth may be false. As the precursor lands, a ligand already lets go of much of its hold on the metal, so its binding includes that, and its first barriers aren't those of the whole molecule. Whether a search finds such a form is partly chance, and can make similar precursors' binding differ by over 2 eV. The precursor's carbon has no sink in the model's main runs, so any that stays shuts the face, and limits the growth by assumption. A lack of deposition by the precursor alone, or a window's upper end, is therefore no sign that it's stable. In the other limit, if its carbon can also become graphite with no barrier, which may be too easy, the precursor alone first goes on depositing at 250 °C in rev-vdW-DF2. Only bare C atoms and chains become graphite, so any other fragments can jam the face, and delay that by over 100 K. Each functional takes free Co(Me-amd)2 at its own lowest spin, with 1 unpaired electron in rev-vdW-DF2, but 3 in r²SCAN+rVV10. On the face they all began from rev-vdW-DF2's spin, so one that favours another may bind it too weakly, by up to several tenths of an eV.", "rev-vdW-DF2": {"outcomes": {"50 to 225 °C": "no growth of CoSi2, with solid C favoured", "250 to 650 °C": "unlimited growth, off the film's composition, with solid C favoured"}, "°C": [100, 150, 200, 250, 300, 350, 400], "Co in a cycle": [0, 0, 0.03, 0.44, 2.5, 12, 87], "Si in a cycle": [0, 0, 0.0067, 0.039, 0.24, 0.53, 1.5], "Co from the precursor alone, with no sink for its carbon": [0, 0, 0.029, 0.15, 2.5, 12, 87], "Co from the precursor alone, if its residues can form solids, and its carbon graphite, with no barrier": [0, 0, 0.029, 0.15, 2.5, 12, 87], "still_changing_in_the_last_cycle": "200 °C", "earlier_cycles_that_did_grow_where_the_last_doesn't,_if_ten_or_more": {"200 °C": 34, "225 °C": 20}, "C left in broken ligands by its first dose": [17, 13, 15, 17, 0.25, 0.011, 0.017], "at_225_°C_where_the_cycles_give_no_growth": {"left_on_each_nm2": {"Co*": 3.4, "Co(Me-amd)*": 3.0, "CoI2*": 2.1, "CoI*": 1.6}, "most_limiting_step": "CH3NC(CH2)NCH3* → CH3NCNCH3* + CH2*, in the dose and purge of SiH2I2. Made ten times faster both ways, it raises the growth a few cycles later from 0.074 to 0.23, the most of 24 tried that pile up no residue. Over the last 20 of 200 more cycles the mean growth is 0.23 with that haste, and 0.073 without."}}, "r²SCAN+rVV10": {"outcomes": {"50 °C": "no growth of CoSi2", "75 to 150 °C": "no growth of CoSi2, with solid C favoured", "175 to 650 °C": "unlimited growth, off the film's composition, with solid C favoured"}, "°C": [100, 150, 200, 250, 300, 350, 400], "Co in a cycle": [0, 0.048, 2.1, 9.8, 98, 750, 4600], "Si in a cycle": [0, 0, 0.013, 0.017, 0.085, 0.38, 1.3], "Co from the precursor alone, with no sink for its carbon": [0, 0.029, 2.1, 9.8, 98, 750, 4600], "Co from the precursor alone, if its residues can form solids, and its carbon graphite, with no barrier": [0, 0.029, 2.1, 9.8, 98, 750, 4600], "C left in broken ligands by its first dose": [18, 14, 22, 21, 13, 8.4, 2.2], "at_150_°C_where_the_cycles_give_no_growth": {"left_on_each_nm2": {"SiN(C(CH3)(NCH3))(CH3)*": 3.2, "Co(Me-amd)*": 3.0, "Co*": 2.3, "H*": 0.16}, "most_limiting_step": "Co(Me-amd)* + H* → Co* + HMe-amd*, in the dose and purge of Co(Me-amd)2. Its barrier on the bare face is 0.99 eV. Made ten times faster both ways, it raises the growth a few cycles later from 0.048 to 0.45, the most of 7 tried that pile up no residue. Over the last 20 of 200 more cycles the mean growth is 0.27 with that haste, and 0.046 without. It makes a bare adatom, which real growth may not need."}}, "optB88-vdW": {"outcomes": {"50 °C": "no growth of CoSi2", "75 to 200 °C": "no growth of CoSi2, with solid C favoured", "225 to 275 °C": "self-limited growth, off the film's composition, with solid C favoured", "300 to 650 °C": "unlimited growth, off the film's composition, with solid C favoured"}, "°C": [100, 150, 200, 250, 300, 350, 400], "Co in a cycle": [0, 0, 0.038, 3.4, 1.9, 4.2, 23], "Si in a cycle": [0, 0, 0.025, 3.4, 0.67, 0.98, 2.8], "Co from the precursor alone, with no sink for its carbon": [0, 0, 0.01, 0.029, 1.1, 4.2, 23], "Co from the precursor alone, if its residues can form solids, and its carbon graphite, with no barrier": [0, 0, 0.01, 0.029, 1.1, 4.2, 23], "still_changing_in_the_last_cycle": "50 and 200 to 225 °C", "earlier_cycles_that_did_grow_where_the_last_doesn't,_if_ten_or_more": {"200 °C": 50}, "C left in broken ligands by its first dose": [14, 14, 15, 14, 1.4, 0.0091, 0.017], "at_200_°C_where_the_cycles_give_no_growth": {"left_on_each_nm2": {"Co(Me-amd)*": 3.0, "CoI2*": 2.7, "Co*": 1.1, "CoI*": 0.49}, "most_limiting_step": "None was confirmed. Making CH3NC(CH2)NCH3* → CH3NCNCH3* + CH2* ten times faster both ways raises the growth a few cycles later from 0.036 to 0.09, the most of 19 tried that pile up no residue, but that gain fades. Over the last 20 of 200 more cycles the mean growth is 0.019 with that haste, and 0.03 without. No other step was followed so long."}}, "RPBE": {"outcomes": {"50 to 75 °C": "no growth of CoSi2", "100 to 450 °C": "no growth of CoSi2, with solid C favoured", "475 °C": "no growth of CoSi2, with solid C favoured; the precursor by itself deposits more if its residues can form Co3C (which is unstable to its elements at 300 °C, and so stands for an impure film)", "500 to 625 °C": "self-limited growth, off the film's composition, with solid C favoured; the precursor by itself deposits more if its residues can form Co3C (which is unstable to its elements at 300 °C, and so stands for an impure film)", "650 °C": "unlimited growth, off the film's composition, with solid C favoured; the precursor by itself deposits more if its residues can form Co3C (which is unstable to its elements at 300 °C, and so stands for an impure film)"}, "°C": [100, 150, 200, 250, 300, 350, 400], "Co in a cycle": [0, 0, 0, 0, 0, 0.0099, 0.044], "Si in a cycle": [0, 0, 0, 0, 0, 0.0097, 0.021], "Co from the precursor alone, with no sink for its carbon": [0, 0, 0, 0, 0, 0, 0.013], "Co from the precursor alone, if its residues can form solids, and its carbon graphite, with no barrier": [0, 0, 0, 0, 0, 0, 0.019], "still_changing_in_the_last_cycle": "425 to 450 °C", "C left in broken ligands by its first dose": [12, 12, 13, 12, 12, 0.32, 0], "at_400_°C_where_the_cycles_give_no_growth": {"left_on_each_nm2": {"Co*": 3.1, "Co(Me-amd)*": 2.7, "CoI*": 0.51, "C2*": 0.4}, "most_limiting_step": "None was confirmed. Making Me-amd* → CH3NC(CH2)NCH3* + H* ten times faster both ways raises the growth a few cycles later from 0.044 to 0.22, the most of 16 tried that pile up no residue, but that gain fades. Over the last 20 of 200 more cycles the mean growth is 0.033 with that haste, and 0.037 without. No other step was followed so long."}}, "rev-vdW-DF2, if every adsorbate crowds every other": {"50 to 100 °C": "no growth of CoSi2", "125 to 225 °C": "no growth of CoSi2, with solid C favoured", "250 to 275 °C": "self-limited growth, off the film's composition, with solid C favoured", "300 °C": "self-limited growth, off the film's composition", "325 to 375 °C": "unlimited growth, off the film's composition, with solid C favoured", "400 to 425 °C": "unlimited growth, off the film's composition, with solid C favoured; a dose converts or removes nearly all of the main solid within reach, so the amounts may depend on that assumed depth", "450 to 650 °C": "unlimited growth, off the film's composition, with solid C favoured"}, "rev-vdW-DF2, if a metal atom can join or leave the film with one halogen, as at a kink": {"50 to 225 °C": "no growth of CoSi2, with solid C favoured", "250 to 650 °C": "unlimited growth, off the film's composition, with solid C favoured"}}, "one_simulated_cycle": {"about": "Cycle 100 of rev-vdW-DF2's simulation at 250 °C, on each nm². Only the largest amounts are given.", "doses": [{"dose": "Co(Me-amd)2", "gases_given_off_less_taken_up": {"Co(Me-amd)2(g)": -0.44, "CH3NCNCH3(g)": 0.35, "C2H4(g)": 0.14, "H2(g)": 0.11, "HMe-amd(g)": 0.087, "HCN(g)": 0.078, "HI(g)": 0.014}, "left_after_its_purge": {"Co*": 3.5, "Co(Me-amd)*": 2.9, "CoI*": 2.4, "CoI2*": 1.5, "CH3NCNCH3*": 0.13, "I*": 0.063}, "change_in_solids": {"Co(s)": -0.12}}, {"dose": "SiH2I2", "gases_given_off_less_taken_up": {"HCN(g)": 0.76, "H2(g)": 0.66, "C2H4(g)": 0.47, "HI(g)": 0.064, "SiH2I2(g)": -0.039, "CH3NCNCH3(g)": 0.013}, "left_after_its_purge": {"Co*": 3.5, "Co(Me-amd)*": 2.4, "CoI*": 2.3, "CoI2*": 1.5, "CH3NCNCH3*": 0.29, "I*": 0.063}, "change_in_solids": {"Co(s)": 0.48, "Co2Si(s)": 0.039}}]}, "simulated_window_up_to_400_°C": {"rev-vdW-DF2": "none", "r²SCAN+rVV10": "none", "optB88-vdW": "none", "RPBE": "none", "agreement": "No functional has one.", "rev-vdW-DF2, if every adsorbate crowds every other": "none", "rev-vdW-DF2, if the steps whose tops weren't found have no barrier": "none", "rev-vdW-DF2, if a metal atom can join or leave the film with one halogen, as at a kink": "none", "self-limited growth, without the window's other conditions": {"rev-vdW-DF2": "none", "r²SCAN+rVV10": "none", "optB88-vdW": "225 to 275 °C", "RPBE": "none"}}}